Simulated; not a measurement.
{"formula": "Ti2Ru5GeB2", "space_group": "P4/mbm", "property": "Mössbauer parameters", "of": {"nucleus": "99Ru"}, "method": {"name": "r²SCAN", "program": "dft", "known_error": "In our tests its isomer shifts missed 11 measured ones by 0.06 mm/s on average, of a range of 1.9."}, "notes": ["The parameters are for atoms at rest. Velocities are for the γ ray of 89.4 keV. The coupling is eQVzz, for the excited level's tabulated quadrupole moment Q of +231 mb (Stone, IAEA, INDC(NDS)-0833, 2021). A site's number counts its element's sites in the structure's order.", "The isomer shift is against Ru metal, from the density at the nucleus by a straight line that is fitted to the measured shifts of 11 sites. Four of those are complex ions, which we calculated in salts of our own choice. We haven't compared this nucleus's calculated couplings with measured ones.", "Where the asymmetry is near 1, the signs and Vzz's axis say little."], "structure": {"cell": {"a": 9.15, "c": 2.972}, "sites": [["Ti", "4g", 0.1745, 0.6745, 0], ["Ru", "2c", 0, 0.5, 0.5], ["Ru", "8j", 0.0725, 0.2122, 0.5], ["Ge", "2a", 0, 0, 0], ["B", "4g", 0.3751, 0.8751, 0]], "relaxed_in": "r²SCAN", "starting_structure": "a calculated one from the Alexandria database"}, "values": {"sites": {"Ru1": {"isomer_shift_mm_per_s": -0.08, "quadrupole_coupling_mm_per_s": -0.37, "Vzz_1e21_V_per_m2": -4.78, "asymmetry": 0.09, "Vzz_axis": "at right angles to c"}, "Ru2": {"isomer_shift_mm_per_s": -0.27, "quadrupole_coupling_mm_per_s": 0.19, "Vzz_1e21_V_per_m2": 2.5, "asymmetry": 0.89, "Vzz_axis": "along c"}}, "mean_isomer_shift_mm_per_s": -0.24}, "ground_state": {"method": "r²SCAN", "program": "dft", "energy_above_hull_meV_per_atom": 0, "magnetic_order": "none"}, "notes_on_the_results": {"notes": ["At Ru2, a coarser mesh of k-points changes the quadrupole coupling by 0.02 mm/s.", "By Löwdin's projections, Ru1's d orbitals hold 7.27 electrons, and dxy + dx²−y² − (dxz + dyz)/2 − dz² is +0.17, with z along the axis of Vzz; Ru2's d orbitals hold 7.37 electrons, and dxy + dx²−y² − (dxz + dyz)/2 − dz² is +0.04, with z along the axis of Vzz. These counts move charge from anions to cations, so they compare only between sites with like neighbours, and to about 0.03 electron. A positive imbalance makes Vzz more positive, but uneven p orbitals, which aren't counted, often outweigh it."]}, "run_times": {"this_property": ["r²SCAN single point with electric field gradients, 2 runs (20 atoms): 11 s (352 k-points) and 18 s (750 k-points) on 16 vCPUs (AMD EPYC).", "r²SCAN single point (20 atoms, 352 k-points): 15 s on 16 vCPUs (AMD EPYC).", "Together these used 12 vCPU-minutes."]}}